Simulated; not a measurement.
{"formula": "CdFe3(CO3)4", "space_group": "P1", "property": "orbital make-up of the electronic states", "method": {"name": "r²SCAN+U (U = 2.5 eV on Fe), with Löwdin's projections of the states", "program": "our DFT code", "known_error": "In our tests on eleven compounds of Cr to Ni, VASP's U, which acts on other orbitals than our DFT code's, gave the d states 1 to 9 points more of the valence edge, in one made the lowest empty state another band's, and moved the d states' centre up by up to 0.4 eV and the anion's p down by up to 0.6 in the five where those were compared, while another choice of orbitals often changes a share by 10 to 60% of itself."}, "notes": ["Our DFT code projects the states on free atoms' orbitals, made orthogonal by Löwdin's method, and our own script averages over energy, so counts and shares are approximate.", "A shell's centre is the mean energy of the middle 80% of its filled states, over all its element's atoms, and its marks are the means around their 10% and 90% points. Its count includes its share of the bonds, so a formally empty shell has one too.", "What a shell has below the lowest energy that is counted, as in the 2s bands of N, O and F, is left out, so its count can be short.", "In our tests against measurement (in arXiv:1505.05245 and arXiv:2007.11150), r²SCAN put the d states of Zn and Cd 1.6 to 3.2 eV too high.", "Energies are from the valence-band top, and states are counted down to −12 eV, or −17 for Cd 4d. A shell may have gaps between its marks, so its centre is a mean and needn't be a level. Weight in a distant band can pull a mark far out, and the centre too.", "The U lowers the filled states of the shell that it acts on and raises the empty ones, so these figures depend on its size.", "The shares of the highest filled and the lowest empty state are means over any states that are degenerate with them. Those within 0.3 eV can differ, since a flatter band nearby can outweigh that state.", "The remaining notes are on the crystal's structure and ground state.", "In our tests on oxides, the gap in r²SCAN with a U missed measured ones by 0.5 eV on average, and was about as often too wide as too narrow.", "r²SCAN+U can choose the wrong magnetic order, or give one to a crystal that really has none.", "With a U, an order of the d orbitals can distort a crystal far more than it really does."], "caution": "Some of these results are doubtful; see the notes after them.", "values": {"filled_shells": {"Cd 4d": {"electrons_per_atom": 10.0, "centre_eV": -8.1, "lower_mark_eV": -9.0, "upper_mark_eV": -6.8}, "Fe 3d": {"electrons_per_atom": 6.2, "centre_eV": -3.26, "lower_mark_eV": -6.1, "upper_mark_eV": -0.3}, "C 2p": {"electrons_per_atom": 1.4, "centre_eV": -7.82, "lower_mark_eV": -8.9, "upper_mark_eV": -5.7}, "O 2p": {"electrons_per_atom": 4.9, "centre_eV": -5.03, "lower_mark_eV": -9.3, "upper_mark_eV": -2.1}}, "shares_within_0.3_eV_of_the_valence_band_top_percent": {"Fe 3d": 91, "O 2p": 7, "C 2p": 1, "the rest": 1}, "shares_within_0.3_eV_of_the_conduction_band_bottom_percent": {"Fe 3d": 15, "O 2p": 7, "C 2p": 6, "the rest": 72}, "shares_of_the_highest_filled_state_percent": {"Fe 3d": 93, "O 2p": 5, "C 2p": 1, "the rest": 1}, "shares_of_the_lowest_empty_state_percent": {"Fe 3d": 6, "O 2p": 5, "C 2p": 1, "the rest": 88}, "other_spins_edge_below_the_valence_band_top_eV": 0.08, "other_spins_edge_above_the_conduction_band_bottom_eV": 0.0, "top_and_bottom_have_opposite_spins": false}, "structure": {"cell": {"a": 6.066, "b": 6.16, "c": 6.176, "alpha": 103.11, "beta": 102.95, "gamma": 102.38}, "sites": [["Cd", "1a", 0, 0, 0], ["Fe", "1a", 0.4635, 0.0012, 0.5375], ["Fe", "1a", 0.5348, 0.4597, 0.9958], ["Fe", "1a", 0.999, 0.5327, 0.4662], ["C", "1a", 0.0364, 0.4976, 0.9621], ["C", "1a", 0.4997, 0.499, 0.5004], ["C", "1a", 0.5006, 0.9611, 0.0371], ["C", "1a", 0.9628, 0.0372, 0.5006], ["O", "1a", 0.0277, 0.6249, 0.8241], ["O", "1a", 0.098, 0.904, 0.5018], ["O", "1a", 0.1817, 0.3724, 0.9741], ["O", "1a", 0.3596, 0.6287, 0.4968], ["O", "1a", 0.3727, 0.9723, 0.1774], ["O", "1a", 0.4994, 0.0938, 0.9045], ["O", "1a", 0.4993, 0.3643, 0.6311], ["O", "1a", 0.6293, 0.8203, 0.0264], ["O", "1a", 0.6396, 0.505, 0.3726], ["O", "1a", 0.821, 0.0292, 0.6279], ["O", "1a", 0.8988, 0.493, 0.0916], ["O", "1a", 0.9707, 0.1756, 0.3735]], "relaxed_in": "r²SCAN+U (U = 2.5 eV on Fe)", "starting_structure": "a calculated one from the Alexandria database"}, "ground_state": {"method": "r²SCAN+U", "program": "our DFT code", "energy_above_hull_meV_per_atom": 26, "magnetic_order": "ferrimagnetic"}, "notes_on_the_results": {"notes": ["The rest of the states lies in shells that aren't named, such as most elements' outer s, or in no orbital, as between the atoms. At the conduction-band bottom it is so large that the named shells are a poor description. Most metals' empty p shells aren't projected on, so their neighbours' counts and shares take in part of that weight.", "The remaining notes are on the crystal's structure and ground state.", "The crystal's structure is within 0.1 Å of space group C2.", "The crystal's relaxation began in space group R32 with 20 atoms in the primitive cell, and didn't keep that symmetry.", "The electrons with a U may settle in several states, and this is the lowest that a search found in this cell."]}, "run_times": {"this_property": ["Our DFT code, r²SCAN+U single point with density of states (20 atoms, 5×5×5 k-mesh, 10×10×10 k-mesh for the density of states, spin-polarised): 6.7 min on 16 vCPUs (Intel Xeon)."]}}